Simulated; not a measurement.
{"formula": "ZnSnP2", "space_group": "I-42d", "property": "formation and cohesive energy", "units": {"formation energy": "eV per atom", "cohesive energy": "eV per atom"}, "notes": ["These energies are for 0 K, without zero-point motion, and without spin–orbit coupling unless their method names it.", "The starting structure is a calculated one from the Materials Project, with 8 atoms in the primitive cell.", "A method without structure_from relaxed the crystal itself. Its time sums all of its runs on this crystal, with any search of magnetic orders. A method with structure_from starts from that ground state, whose runs its time leaves out, and so does one with relaxed_again_from, which then relaxes the crystal by its own method. Runs on elements and free atoms, which many crystals share, are mostly left out too. Machines differ, so like runs' times can differ severalfold. K-points are counted before symmetry."], "calculated": {"the local density approximation": [{"method": "LDA", "program": "our DFT code", "notes": ["Its PAW files were made for PBE, and in tests two programs' LDA formation energies typically differed by 0.01 eV per atom, and by 0.02 in oxides."], "values": {"formation energy": -0.184}, "vCPU_hours": 0.064, "longest_run": "Our DFT code, LDA single point with band energies (8 atoms, 147 k-points, bands at 90 k-points): 13 s on 4 vCPUs (AMD EPYC)"}], "GGAs": [{"method": "AM05", "program": "VASP 6.6.1", "values": {"formation energy": -0.188}}, {"method": "BLYP", "program": "our DFT code", "values": {"formation energy": -0.234}, "vCPU_hours": 0.11, "longest_run": "Our DFT code, BLYP relaxation (8 atoms, 5×5×5 k-mesh, 6 steps): 35 s on 4 vCPUs (Intel Xeon)"}, {"method": "PBE", "program": "our DFT code", "values": {"formation energy": -0.214}, "vCPU_hours": 0.062, "longest_run": "Our DFT code, PBE relaxation (8 atoms, 5×5×5 k-mesh, 5 steps): 17 s on 4 vCPUs (AMD EPYC)"}, {"method": "PBEsol", "program": "our DFT code", "values": {"formation energy": -0.183}, "vCPU_hours": 0.066, "longest_run": "Our DFT code, PBEsol single point with band energies (8 atoms, 147 k-points, bands at 70 k-points): 22 s on 4 vCPUs (Intel Xeon)"}, {"method": "revPBE", "program": "our DFT code", "values": {"formation energy": -0.209}, "vCPU_hours": 0.061, "longest_run": "Our DFT code, revPBE relaxation (8 atoms, 5×5×5 k-mesh, 5 steps): 16 s on 4 vCPUs (AMD EPYC)"}, {"method": "RPBE", "program": "our DFT code", "values": {"formation energy": -0.208}, "vCPU_hours": 0.063, "longest_run": "Our DFT code, RPBE relaxation (8 atoms, 5×5×5 k-mesh, 5 steps): 15 s on 4 vCPUs (AMD EPYC)"}], "GGAs with dispersion forces": [{"method": "BEEF-vdW", "program": "VASP 6.6.1", "values": {"formation energy": -0.219}}, {"method": "optB86b-vdW", "program": "VASP 6.6.1", "values": {"formation energy": -0.193}}, {"method": "optB88-vdW", "program": "VASP 6.6.1", "values": {"formation energy": -0.219}}, {"method": "PBE+D3", "program": "our DFT code", "values": {"formation energy": -0.175}, "vCPU_hours": 0.066, "longest_run": "Our DFT code, PBE+D3 relaxation (8 atoms, 5×5×5 k-mesh, 4 steps): 21 s on 4 vCPUs (Intel Xeon)"}, {"method": "rev-vdW-DF2", "program": "VASP 6.6.1", "values": {"formation energy": -0.199}}, {"method": "revPBE+D3", "program": "our DFT code", "values": {"formation energy": -0.122}, "vCPU_hours": 0.078, "longest_run": "Our DFT code, revPBE+D3 relaxation (8 atoms, 5×5×5 k-mesh, 5 steps): 26 s on 4 vCPUs (Intel Xeon)"}, {"method": "rVV10", "program": "VASP 6.6.1", "values": {"formation energy": -0.213}}, {"method": "vdW-DF-cx", "program": "VASP 6.6.1", "values": {"formation energy": -0.17}}, {"method": "vdW-DF2", "program": "VASP 6.6.1", "values": {"formation energy": -0.228}}, {"method": "vdW-DF3-opt2", "program": "VASP 6.6.1", "values": {"formation energy": -0.192}}], "meta-GGAs": [{"method": "LAK", "program": "VASP 6.6.1", "values": {"formation energy": -0.304}}, {"method": "MS2", "program": "VASP 6.6.1", "values": {"formation energy": -0.172}, "notes_on_the_results": {"notes": ["Its formation energy is from hcp Zn (space group P6_3/mmc), white Sn (space group I4_1/amd; MS2 puts this form 43 meV per atom lower than grey Sn) and black P (space group Cmce; measured enthalpies usually start from red P or else from white P, which lies higher)."]}}, {"method": "OFR2", "program": "VASP 6.6.1", "notes": ["In our tests this functional took one or more elements, which it isn't run on, to energies that seem too low by over 0.1 eV per atom. A compound could do the same."], "values": {"formation energy": -0.238}}, {"method": "r²SCAN", "program": "our DFT code", "values": {"formation energy": -0.275, "cohesive energy": 3.15}, "vCPU_hours": 0.1, "longest_run": "Our DFT code, r²SCAN single point (8 atoms, 75 k-points, spin-polarised): 30 s on 4 vCPUs (Intel Xeon)"}, {"method": "r²SCAN", "program": "VASP 6.6.1", "values": {"formation energy": -0.272, "cohesive energy": 3.14}}, {"method": "r²SCAN+D3", "program": "our DFT code", "values": {"formation energy": -0.267}, "vCPU_hours": 0.092, "longest_run": "Our DFT code, r²SCAN+D3 single point (8 atoms, 75 k-points, spin-polarised): 27 s on 4 vCPUs (Intel Xeon)"}, {"method": "r²SCAN+D4", "program": "our DFT code", "values": {"formation energy": -0.274}, "vCPU_hours": 0.096, "longest_run": "Our DFT code, r²SCAN+D4 relaxation (8 atoms, 75 k-points, 4 steps): 26 s on 4 vCPUs (Intel Xeon)"}, {"method": "r²SCAN+rVV10", "program": "our DFT code", "values": {"formation energy": -0.266, "cohesive energy": 3.33}, "vCPU_hours": 0.18, "longest_run": "Our DFT code, r²SCAN+rVV10 relaxation (8 atoms, 75 k-points, 4 steps): 55 s on 4 vCPUs (Intel Xeon)"}, {"method": "SCAN", "program": "VASP 6.6.1", "values": {"formation energy": -0.227}}, {"method": "r²SCAN+rVV10, corrected for spin–orbit coupling", "program": "our DFT code", "structure_from": "r²SCAN+rVV10", "spin_orbit_shift_from": {"formation energy": "r²SCAN+rVV10+SOC in our DFT code"}, "values": {"formation energy": -0.264}, "vCPU_hours": 0.04, "longest_run": "Our DFT code, r²SCAN+rVV10+SOC single point with band energies (8 atoms, 32 k-points, bands at 9 k-points): 36 s on 4 vCPUs (AMD EPYC)"}, {"method": "r²SCAN, corrected for spin–orbit coupling", "program": "our DFT code", "structure_from": "r²SCAN", "spin_orbit_shift_from": {"formation energy": "r²SCAN+SOC in our DFT code"}, "values": {"formation energy": -0.273}, "vCPU_hours": 0.057, "longest_run": "Our DFT code, r²SCAN+SOC single point with band energies (8 atoms, 32 k-points, bands at 9 k-points): 51 s on 4 vCPUs (AMD EPYC 7R43)"}], "hybrid functionals": [{"method": "B3LYP", "program": "our DFT code", "values": {"formation energy": -0.286}, "vCPU_hours": 0.87, "longest_run": "Our DFT code, B3LYP relaxation (8 atoms, 32 k-points, 5 steps): 2.0 min on 16 vCPUs (Intel Xeon)"}, {"method": "HSE06", "program": "our DFT code", "values": {"formation energy": -0.263}, "vCPU_hours": 0.49, "longest_run": "Our DFT code, HSE06 relaxation (8 atoms, 32 k-points, 4 steps): 40 s on 16 vCPUs (AMD EPYC)"}, {"method": "HSE06+D3", "program": "our DFT code", "values": {"formation energy": -0.243}, "vCPU_hours": 0.78, "longest_run": "Our DFT code, HSE06+D3 relaxation (8 atoms, 32 k-points, 4 steps): 72 s on 16 vCPUs (AMD EPYC)"}, {"method": "HSEsol", "program": "our DFT code", "values": {"formation energy": -0.25}, "vCPU_hours": 0.45, "longest_run": "Our DFT code, HSEsol relaxation (8 atoms, 32 k-points, 4 steps): 43 s on 16 vCPUs (AMD EPYC)"}, {"method": "PBE0", "program": "our DFT code", "values": {"formation energy": -0.27}, "vCPU_hours": 0.62, "longest_run": "Our DFT code, PBE0 single point with band energies (8 atoms, 75 k-points, bands at 3 k-points): 62 s on 16 vCPUs (Intel Xeon)"}, {"method": "r²SCAN0", "program": "our DFT code", "values": {"formation energy": -0.303}, "vCPU_hours": 0.64, "longest_run": "Our DFT code, r²SCAN0 relaxation (8 atoms, 32 k-points, 4 steps): 91 s on 16 vCPUs (AMD EPYC)"}, {"method": "r²SCANh", "program": "our DFT code", "values": {"formation energy": -0.286}, "vCPU_hours": 0.55, "longest_run": "Our DFT code, r²SCANh relaxation (8 atoms, 32 k-points, 4 steps): 77 s on 16 vCPUs (Intel Xeon)"}, {"method": "HSE06, corrected for spin–orbit coupling", "program": "our DFT code", "structure_from": "HSE06", "spin_orbit_shift_from": {"formation energy": "r²SCAN+SOC in our DFT code"}, "values": {"formation energy": -0.261}, "vCPU_hours": 0.3, "longest_run": "Our DFT code, HSE06+SOC single point (8 atoms, 16 k-points): 57 s on 16 vCPUs (Intel Xeon)"}]}, "without_a_value": [{"methods": ["revTPSS in VASP"], "why": "Our set-up doesn't run it."}, {"methods": ["r²SCAN-L in VASP"], "why": "Our set-up doesn't run it."}], "notes_on_the_results": {"notes_on_several_methods": [{"methods": ["LAK", "OFR2", "r²SCAN in our DFT code", "SCAN", "r²SCAN, corrected for spin–orbit coupling", "B3LYP"], "note": "Its formation energy is from hcp Zn (space group P6_3/mmc), grey Sn (space group Fd-3m) and black P (space group Cmce; measured enthalpies usually start from red P or else from white P, which lies higher)."}]}}